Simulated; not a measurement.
{"formula": "Tm3Pt", "space_group": "Pnma", "property": "Bader charges", "method": {"name": "r²SCAN, with Bader's analysis of the density", "program": "our DFT code", "known_error": "In our tests on ten compounds of lanthanides with 4f in the core, our DFT code's charge on the lanthanide was 0.03 to 0.08 e higher than VASP's, and no other element's differed by more."}, "notes": ["A Bader charge is not an oxidation state: in a salt it's usually smaller, and in an alloy it also counts how the atoms share the space.", "Our own script averages the atoms' charges, and gives any maximum of the density on a bond between two like atoms of a non-metal or metalloid to those atoms.", "Electrons between the atoms, as in an electride, count as an atom's unless the density has a maximum there.", "The values leave out spin–orbit coupling.", "The remaining notes are on the crystal's structure and ground state.", "Tm is calculated as trivalent, with its 4f electrons held in the core, so their moment and levels are left out. Its PAW file is pslibrary's, regenerated with an added f projector that was set by agreement with VASP.", "The ground state's values with spin–orbit coupling are our DFT code's without it, plus the changes that VASP finds in r²SCAN, since our DFT code can't add it with our PAW files that hold 4f electrons in the core."], "caution": "The crystal's structure or ground state is in some doubt; see the notes after the results.", "values": {"mean_charges_e": {"Tm": 0.95, "Pt": -2.86}, "mean_basin_volumes_Å3": {"Tm": 22.6, "Pt": 36.1}}, "structure": {"cell": {"a": 6.935, "b": 9.424, "c": 6.354}, "sites": [["Tm", "4c", 0.0266, 0.25, 0.1304], ["Tm", "8d", 0.1767, 0.0616, 0.6814], ["Pt", "4c", 0.3867, 0.25, 0.9515]], "relaxed_in": "r²SCAN", "starting_structure": "a calculated one from the Materials Project"}, "ground_state": {"method": "r²SCAN", "program": "our DFT code", "energy_above_hull_meV_per_atom": 8, "magnetic_order_without_4f_moments": "ferromagnetic", "kind_of_order_is_decided_in_this_method": false}, "notes_on_the_results": {"notes": ["The remaining notes are on the crystal's structure and ground state.", "The magnetic order is undecided, since the lowest states are too close to rank with confidence. DFT often gives a metal weak moments, outside its 4f shells, that the real one lacks, so this one's may not be real."]}, "run_times": {"this_property": ["Our DFT code, r²SCAN single point with Bader charges (16 atoms, 240 k-points, spin-polarised): 78 s on 16 vCPUs (AMD EPYC)."]}}